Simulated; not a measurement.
{"material": "amorphous Si₆₃Al₂₂La₁₅ oxynitride with 24% N", "family": "silicate glasses and oxynitrides", "design": {"base": "Si", "second": "Al", "second_percent": 22, "third": "La", "third_percent": 15, "fourth": null, "fourth_percent": 0, "nitrogen": 24}, "nominal_atomic_percent": {"Al": 8.4, "La": 5.72, "N": 14.84, "O": 47.0, "Si": 24.04}, "method": "One cell of this glass, which learned potentials quenched from the melt and DFT then relaxed. One cell's values scatter about the glass's. Springs kept the hot anions from pairing. So fast a quench leaves more disorder than a real glass has, and the composition may really crystallise or unmix. VASP then calculated the cells in r²SCAN+rVV10 at one k-point, without spin. A cell counts as relaxed if no force is over 0.15 eV/Å. A learned potential proposes how the ions follow a strain or a field, and directions in which it slides are pinned. That can leave one cell's modulus a fifth too high. The moduli are Voigt's averages, an upper bound. Neighbours are counted within 1.32 times the cation's usual distance to its three nearest anions, and their means are over the cations. The mean bond length averages each kind of bond's median. The formation energy is from the elements' crystals and molecules, whose runs had their own cutoff and k-meshes, with no correction. The electrons' responses are plain r²SCAN's. The spectrum is of independent electrons on a finer mesh, with the empty bands raised by HSE06's shift. Tauc's line is fitted where α is 30,000 to 200,000 per cm, and no gap is given where it ends well below the cells' lowest transitions. The index is at 633 nm, from ε∞ in a finite field, with that spectrum's dispersion.", "check_against_measurements": {"summary": "Against measurements on dense films and bulk glasses of oxides and oxynitrides, this method's mean error, and its root-mean-square error in a change, were: density 1% low and 5% (45 cases); Young's modulus 18% low and 21% (29 cases); index 1% high and 3% (34 cases); dielectric constant κ 3% low and 37% (76 cases); Tauc gap 13% low and 23% (31 cases, and 1 with no value). Over amorphous materials of all sorts, they were 1% high and 2% for 50 bond lengths, and 1% high and 13% for 53 coordination numbers. No formation energy or thermal conductivity was compared.", "properties": {"density": {"bar": "met", "least_change_taken_as_resolved": "12%"}, "Young's modulus": {"bar": "missed, with an error in a change of 21% (23% among films), against a bar of 11% and 64% for predicting no change", "least_change_taken_as_resolved": "26%"}, "refractive index": {"bar": "missed, with an error in a change of 4.1% among films, against a bar of 3.5% and 19% for predicting no change", "least_change_taken_as_resolved": "7%"}, "dielectric constant κ": {"bar": "missed, with an error in a change of 37% (45% among films), against a bar of 15% and 90% for predicting no change", "least_change_taken_as_resolved": "45%"}, "Tauc gap": {"bar": "missed, with an error in a change of 23%, against a bar of 9% and 39% for predicting no change", "least_change_taken_as_resolved": "26%"}, "mean bond length": {"bar": "missed, with an error in a change of 2.7% among films, against a bar of 2% and 22% for predicting no change", "least_change_taken_as_resolved": "4%"}, "mean coordination number": {"bar": "missed, with an error in a change of 13% (15% among films), against a bar of 10% and 69% for predicting no change", "least_change_taken_as_resolved": "17%"}}}, "atoms_in_the_cell": {"Al": 9, "La": 6, "N": 15, "O": 48, "Si": 24}, "density_g_per_cm3": 3.313, "youngs_modulus_gpa": 96.267, "mean_coordination": 4.41, "mean_bond_length_angstrom": 1.901, "formation_energy_ev_per_atom": -2.631, "static_dielectric_constant": 8.794, "refractive_index": 1.737, "tauc_gap_ev": 4.96, "bulk_modulus_gpa": 73.161, "shear_modulus_gpa": 37.584, "electronic_dielectric_constant": 2.96, "hse06_gap_between_levels_at_gamma_ev": 4.413, "failures": [], "structure_from_the_learned_potential": {"cubic_cell_side_angstrom": 11.107, "positions_angstrom": {"Al": [[9.82, 3.603, 4.118], [10.542, 0.534, 4.633], [8.535, 7.984, 6.328], [6.522, 7.25, 1.417], [2.289, 0.992, 11.01], [3.664, 8.63, 2.265], [3.809, 0.019, 8.363], [0.59, 10.96, 7.905], [10.134, 8.596, 3.849]], "La": [[4.952, 7.633, 4.991], [0.025, 5.847, 6.458], [6.986, 5.498, 7.83], [9.55, 6.191, 10.925], [0.623, 9.565, 0.088], [3.043, 2.946, 8.019]], "N": [[2.041, 7.239, 7.195], [4.544, 3.754, 4.488], [2.307, 0.433, 7.278], [1.265, 0.467, 4.258], [7.608, 9.689, 8.967], [0.703, 4.857, 10.5], [1.462, 0.298, 1.355], [2.951, 10.718, 10.017], [0.513, 3.573, 8.008], [11.053, 1.105, 6.444], [3.54, 1.641, 2.974], [4.635, 1.566, 8.906], [6.58, 5.845, 4.527], [8.448, 4.753, 9.596], [2.692, 2.441, 5.506]], "O": [[5.403, 9.566, 10.684], [1.07, 9.37, 8.538], [9.089, 2.627, 7.871], [2.959, 5.333, 8.865], [3.566, 8.322, 9.171], [9.579, 9.052, 7.228], [3.308, 5.655, 0.196], [5.069, 3.85, 10.213], [7.458, 8.17, 0.235], [5.04, 10.011, 7.766], [6.482, 3.878, 6.39], [4.721, 3.987, 1.677], [5.88, 1.514, 0.42], [3.266, 10.117, 3.039], [2.618, 7.523, 3.205], [2.805, 4.919, 6.379], [7.127, 10.858, 6.434], [7.978, 6.591, 2.234], [9.243, 5.228, 4.126], [7.729, 10.767, 0.303], [5.256, 7.909, 2.44], [1.567, 2.158, 9.896], [9.83, 8.39, 9.923], [10.455, 3.614, 5.736], [5.08, 1.073, 5.317], [0.732, 5.968, 2.153], [0.04, 8.432, 2.314], [7.827, 2.035, 10.109], [1.45, 7.268, 9.955], [3.077, 8.686, 0.629], [10.899, 3.577, 2.788], [8.642, 7.746, 4.502], [8.982, 6.399, 6.919], [7.087, 0.479, 3.816], [8.094, 1.825, 1.746], [5.931, 5.992, 0.371], [5.594, 9.638, 4.704], [10.288, 10.842, 9.041], [9.337, 1.847, 4.057], [9.786, 10.16, 4.324], [6.861, 8.265, 6.801], [1.821, 4.74, 4.085], [10.196, 2.756, 10.288], [2.155, 3.653, 1.742], [0.237, 7.378, 4.492], [3.593, 2.135, 0.323], [4.781, 6.399, 7.144], [7.153, 3.176, 3.867]], "Si": [[10.527, 2.669, 7.086], [2.069, 5.749, 10.245], [3.247, 6.124, 7.44], [0.468, 3.384, 9.726], [8.844, 3.121, 9.449], [7.465, 1.252, 0.358], [7.032, 9.529, 10.587], [2.035, 8.117, 8.609], [4.961, 2.188, 10.376], [7.837, 1.794, 3.337], [2.95, 4.068, 5.02], [4.109, 2.053, 4.515], [8.056, 6.265, 3.826], [1.663, 1.059, 5.814], [3.558, 2.862, 1.81], [6.229, 11.031, 5.081], [6.213, 4.199, 4.835], [9.357, 9.491, 8.793], [3.812, 9.347, 10.443], [1.041, 7.305, 3.055], [2.285, 0.287, 2.844], [6.603, 9.754, 7.554], [4.769, 4.933, 0.331], [1.092, 4.443, 2.614]]}}, "structure_relaxed_by_dft": {"cubic_cell_side_angstrom": 11.099, "positions_angstrom": {"Al": [[9.819, 3.597, 4.111], [10.521, 0.529, 4.635], [8.542, 7.991, 6.323], [6.535, 7.254, 1.428], [2.302, 0.993, 10.992], [3.674, 8.626, 2.275], [3.811, 0.021, 8.359], [0.598, 10.954, 7.903], [10.122, 8.587, 3.829]], "La": [[4.965, 7.631, 5.009], [0.039, 5.816, 6.446], [7.002, 5.464, 7.793], [9.542, 6.167, 10.932], [0.607, 9.576, 0.079], [3.035, 2.938, 7.994]], "N": [[2.049, 7.238, 7.193], [4.526, 3.766, 4.48], [2.31, 0.43, 7.269], [1.252, 0.477, 4.247], [7.609, 9.687, 8.963], [0.704, 4.831, 10.519], [1.465, 0.305, 1.342], [2.968, 10.709, 10.015], [0.508, 3.568, 8.004], [11.044, 1.089, 6.443], [3.537, 1.635, 2.968], [4.627, 1.583, 8.887], [6.587, 5.84, 4.557], [8.444, 4.75, 9.586], [2.674, 2.444, 5.497]], "O": [[5.412, 9.552, 10.685], [1.079, 9.372, 8.544], [9.077, 2.628, 7.853], [2.932, 5.307, 8.856], [3.57, 8.307, 9.179], [9.578, 9.072, 7.213], [3.313, 5.66, 0.194], [5.078, 3.857, 10.209], [7.478, 8.168, 0.246], [5.042, 10.006, 7.769], [6.462, 3.837, 6.379], [4.727, 3.986, 1.684], [5.865, 1.5, 0.417], [3.238, 10.102, 3.046], [2.632, 7.503, 3.207], [2.787, 4.927, 6.362], [7.124, 10.867, 6.431], [7.978, 6.578, 2.248], [9.25, 5.223, 4.145], [7.734, 10.761, 0.315], [5.271, 7.911, 2.454], [1.562, 2.139, 9.878], [9.835, 8.394, 9.911], [10.47, 3.591, 5.719], [5.067, 1.089, 5.324], [0.733, 5.97, 2.137], [0.051, 8.427, 2.296], [7.804, 2.032, 10.095], [1.443, 7.254, 9.949], [3.082, 8.672, 0.643], [10.861, 3.577, 2.747], [8.639, 7.739, 4.504], [9.0, 6.409, 6.913], [7.073, 0.487, 3.811], [8.083, 1.842, 1.739], [5.933, 6.003, 0.384], [5.561, 9.651, 4.711], [10.294, 10.846, 9.047], [9.325, 1.846, 4.056], [9.766, 10.154, 4.293], [6.864, 8.267, 6.792], [1.765, 4.724, 4.091], [10.179, 2.74, 10.276], [2.158, 3.653, 1.743], [0.237, 7.381, 4.481], [3.589, 2.152, 0.314], [4.781, 6.362, 7.154], [7.138, 3.187, 3.849]], "Si": [[10.522, 2.655, 7.076], [2.063, 5.735, 10.249], [3.238, 6.11, 7.439], [0.466, 3.369, 9.724], [8.83, 3.112, 9.435], [7.455, 1.253, 0.358], [7.04, 9.522, 10.584], [2.038, 8.113, 8.608], [4.958, 2.195, 10.363], [7.828, 1.801, 3.333], [2.926, 4.068, 5.009], [4.096, 2.06, 4.507], [8.058, 6.258, 3.844], [1.659, 1.05, 5.808], [3.561, 2.861, 1.811], [6.216, 11.039, 5.082], [6.199, 4.196, 4.828], [9.358, 9.498, 8.784], [3.817, 9.337, 10.45], [1.051, 7.301, 3.048], [2.272, 0.287, 2.836], [6.605, 9.755, 7.549], [4.776, 4.937, 0.339], [1.074, 4.438, 2.593]]}}, "run_times": ["melt and quench on the learned potential PET-MAD-S 1.6 (with VASP's single points, to correct its pressure), 6 runs (97 to 102 atoms): 5,302 to 5,959 s each on 4 vCPUs (AMD EPYC).", "r²SCAN+rVV10 relaxation in VASP, 6 runs (97 to 102 atoms): 241 to 548 s each on 16 vCPUs (AMD EPYC, Intel Xeon).", "r²SCAN response to a field in VASP, 4 runs (97 to 102 atoms): 1,457 to 2,868 s each on 16 vCPUs (AMD EPYC).", "r²SCAN+rVV10 force constants in VASP, 4 runs (97 to 102 atoms): 577 to 710 s each on 16 vCPUs (AMD EPYC).", "r²SCAN+rVV10 elastic constants in VASP, 6 runs (97 to 102 atoms): 723 to 1,202 s each on 16 vCPUs (AMD EPYC, Intel Xeon).", "HSE06 levels in VASP, 4 runs (97 to 102 atoms): 126 to 222 s each on 16 vCPUs (AMD EPYC, Intel Xeon).", "r²SCAN optical spectrum in VASP, 4 runs (97 to 102 atoms): 635 to 982 s each on 16 vCPUs (AMD EPYC)."]}